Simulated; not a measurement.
{"formula": "BaV2O5(SeO3)", "space_group": "Pnma", "property": "formation and cohesive energy", "units": {"formation energy": "eV per atom", "cohesive energy": "eV per atom"}, "notes": ["The measured volume is a single paper's, mostly at room temperature, and other papers' can differ from it by 1 or 2%.", "These energies are for 0 K, without zero-point motion, and without spin–orbit coupling unless their method names it.", "The starting structure is a measured one from the Crystallography Open Database, with 48 atoms in the primitive cell.", "The ground states with a U are in PBE+U (U = 2.4 eV on V).", "A method without structure_from relaxed the crystal itself. Its time sums all of its runs on this crystal, with any search of magnetic orders. A method with structure_from starts from that ground state, whose runs its time leaves out, and so does one with relaxed_again_from, which then relaxes the crystal by its own method. Runs on elements and free atoms, which many crystals share, are mostly left out too. Machines differ, so like runs' times can differ severalfold. K-points are counted before symmetry."], "calculated": {"the local density approximation": [{"method": "LDA", "program": "our DFT code", "notes": ["Its PAW files were made for PBE, and in tests two programs' LDA formation energies typically differed by 0.01 eV per atom, and by 0.02 in oxides."], "values": {"formation energy": -2.423}, "volume_above_measured_percent": -6.7, "vCPU_hours": 0.71, "longest_run": "Our DFT code, LDA single point (48 atoms, 16 k-points, spin-polarised): 84 s on 4 vCPUs (AMD EPYC)"}], "GGAs": [{"method": "BLYP", "program": "our DFT code", "values": {"formation energy": -2.243}, "volume_above_measured_percent": 12.4, "vCPU_hours": 0.87, "longest_run": "Our DFT code, BLYP single point (48 atoms, 16 k-points, spin-polarised): 92 s on 4 vCPUs (AMD EPYC)"}, {"method": "PBE", "program": "VASP 6.6.1", "values": {"formation energy": -2.149}, "volume_above_measured_percent": 6.4}, {"method": "PBE", "program": "our DFT code", "values": {"formation energy": -2.149}, "volume_above_measured_percent": 6.5, "vCPU_hours": 0.7, "longest_run": "Our DFT code, PBE single point (48 atoms, 16 k-points, spin-polarised): 90 s on 4 vCPUs (AMD EPYC)"}, {"method": "PBEsol", "program": "our DFT code", "values": {"formation energy": -2.198}, "volume_above_measured_percent": -0.6, "vCPU_hours": 0.81, "longest_run": "Our DFT code, PBEsol relaxation (48 atoms, 12 k-points, 9 steps): 56 s on 16 vCPUs (Intel Xeon)"}, {"method": "PBEsol", "program": "VASP 6.6.1", "values": {"formation energy": -2.202}, "volume_above_measured_percent": -0.5}, {"method": "revPBE", "program": "our DFT code", "caution": "Some of these results are doubtful; see the notes after them.", "values": {"formation energy": -2.034}, "volume_above_measured_percent": 26.3, "vCPU_hours": 1.1, "longest_run": "Our DFT code, revPBE relaxation (48 atoms, 16 k-points, 15 steps): 62 s on 16 vCPUs (AMD EPYC)", "notes_on_the_results": {"notes": ["Its relaxation moved far from the starting structure, so its bonding may differ from the real crystal's."]}}, {"method": "RPBE", "program": "our DFT code", "caution": "Some of these results are doubtful; see the notes after them.", "values": {"formation energy": -2.038}, "volume_above_measured_percent": 27.8, "vCPU_hours": 0.98, "longest_run": "Our DFT code, RPBE single point (48 atoms, 16 k-points, spin-polarised): 55 s on 4 vCPUs (AMD EPYC)", "notes_on_the_results": {"notes": ["Its relaxation moved far from the starting structure, so its bonding may differ from the real crystal's."]}}], "GGAs with dispersion forces": [{"method": "BEEF-vdW", "program": "VASP 6.6.1", "values": {"formation energy": -2.17}, "volume_above_measured_percent": 8.6}, {"method": "optB86b-vdW", "program": "VASP 6.6.1", "values": {"formation energy": -2.293}, "volume_above_measured_percent": -0.2}, {"method": "optB88-vdW", "program": "VASP 6.6.1", "values": {"formation energy": -2.363}, "volume_above_measured_percent": 0.8}, {"method": "PBE+D3", "program": "our DFT code", "values": {"formation energy": -2.16}, "volume_above_measured_percent": 1.5, "vCPU_hours": 0.6, "longest_run": "Our DFT code, PBE+D3 single point (48 atoms, 16 k-points, spin-polarised): 90 s on 4 vCPUs (AMD EPYC)"}, {"method": "rev-vdW-DF2", "program": "VASP 6.6.1", "values": {"formation energy": -2.28}, "volume_above_measured_percent": 0.4}, {"method": "revPBE+D3", "program": "our DFT code", "values": {"formation energy": -2.047}, "volume_above_measured_percent": 2.2, "vCPU_hours": 0.66, "longest_run": "Our DFT code, revPBE+D3 single point (48 atoms, 16 k-points, spin-polarised): 1.7 min on 4 vCPUs (Intel Xeon)"}, {"method": "rVV10", "program": "VASP 6.6.1", "values": {"formation energy": -2.307}, "volume_above_measured_percent": 1.9}, {"method": "vdW-DF-cx", "program": "VASP 6.6.1", "values": {"formation energy": -2.235}, "volume_above_measured_percent": -0.9}, {"method": "vdW-DF2", "program": "VASP 6.6.1", "values": {"formation energy": -2.412}, "volume_above_measured_percent": 8.4}, {"method": "vdW-DF3-opt2", "program": "VASP 6.6.1", "values": {"formation energy": -2.31}, "volume_above_measured_percent": -0.7}], "meta-GGAs": [{"method": "LAK", "program": "VASP 6.6.1", "values": {"formation energy": -2.373}, "volume_above_measured_percent": 2.5, "notes_on_the_results": {"notes": ["Its formation energy is from bcc Ba (space group Im-3m), bcc V (space group Im-3m, antiferromagnetic in LAK, unlike the real metal), trigonal Se (space group P3_121) and O₂ molecules."]}}, {"method": "MS2", "program": "VASP 6.6.1", "values": {"formation energy": -2.213}, "volume_above_measured_percent": 1.5}, {"method": "revTPSS", "program": "VASP 6.6.1", "notes": ["In our tests this functional took one or more elements, which it isn't run on, to energies that seem too low by over 0.1 eV per atom. A compound could do the same."], "values": {"formation energy": -2.117}, "volume_above_measured_percent": 2.3}, {"method": "r²SCAN", "program": "our DFT code", "values": {"formation energy": -2.325, "cohesive energy": 5.38}, "volume_above_measured_percent": 1.0, "vCPU_hours": 0.74, "longest_run": "Our DFT code, r²SCAN relaxation (48 atoms, 16 k-points, 10 steps): 44 s on 16 vCPUs (AMD EPYC)"}, {"method": "r²SCAN", "program": "VASP 6.6.1", "values": {"formation energy": -2.336, "cohesive energy": 5.36}, "volume_above_measured_percent": 1.1}, {"method": "r²SCAN+D3", "program": "our DFT code", "values": {"formation energy": -2.335}, "volume_above_measured_percent": -1.1, "vCPU_hours": 0.79, "longest_run": "Our DFT code, r²SCAN+D3 single point (48 atoms, 16 k-points, spin-polarised): 45 s on 16 vCPUs (Intel Xeon)"}, {"method": "r²SCAN+D4", "program": "our DFT code", "values": {"formation energy": -2.363}, "volume_above_measured_percent": -0.7, "vCPU_hours": 1.0, "longest_run": "Our DFT code, r²SCAN+D4 single point with band energies (48 atoms, 16 k-points, bands at 47 k-points): 49 s on 16 vCPUs (AMD EPYC)"}, {"method": "r²SCAN+rVV10", "program": "our DFT code", "values": {"formation energy": -2.37, "cohesive energy": 5.5}, "volume_above_measured_percent": -1.9, "vCPU_hours": 0.89, "longest_run": "Our DFT code, r²SCAN+rVV10 relaxation (48 atoms, 16 k-points, 10 steps): 70 s on 16 vCPUs (Intel Xeon)"}, {"method": "SCAN", "program": "VASP 6.6.1", "values": {"formation energy": -2.366}, "volume_above_measured_percent": 0.1, "notes_on_the_results": {"notes": ["Its formation energy is from bcc Ba (space group Im-3m), bcc V (space group Im-3m, ferromagnetic in SCAN, unlike the real metal), trigonal Se (space group P3_121) and O₂ molecules."]}}], "functionals with a Hubbard U": [{"method": "PBE+U", "program": "our DFT code", "is_fitted_to_such_measurements": true, "notes": ["The reference energies of O₂, F₂, Cl₂ and each metal with a U, and most values of U, were fitted to measured formation enthalpies, which may have included this crystal's."], "values": {"formation energy": -2.302}, "volume_above_measured_percent": 6.5, "vCPU_hours": 0.78, "longest_run": "Our DFT code, PBE+U single point (48 atoms, 16 k-points, spin-polarised): 58 s on 4 vCPUs (AMD EPYC)"}], "hybrid functionals": [{"method": "B3LYP", "program": "our DFT code", "values": {}, "volume_above_measured_percent": 7.5, "vCPU_hours": 3.7, "longest_run": "Our DFT code, B3LYP relaxation (48 atoms, 8 k-points, 11 steps): 4.4 min on 32 vCPUs (AMD EPYC)"}, {"method": "HSE06", "program": "our DFT code", "values": {"formation energy": -2.193}, "volume_above_measured_percent": 3.2, "vCPU_hours": 4.0, "longest_run": "Our DFT code, HSE06 relaxation (48 atoms, 8 k-points, 9 steps): 4.2 min on 32 vCPUs (Intel Xeon)", "notes_on_the_results": {"notes": ["Its formation energy is from bcc Ba (space group Im-3m), bcc V (space group Im-3m, ferromagnetic in the lowest state that our search found in HSE06, unlike the real metal; the moments lower it by about 35 meV per atom), trigonal Se (space group P3_121) and O₂ molecules."]}}, {"method": "HSE06+D3", "program": "our DFT code", "values": {"formation energy": -2.188}, "volume_above_measured_percent": -2.4, "vCPU_hours": 5.5, "longest_run": "Our DFT code, HSE06+D3 relaxation (48 atoms, 18 k-points, 9 steps): 6.4 min on 32 vCPUs (Intel Xeon)", "notes_on_the_results": {"notes": ["Its formation energy is from bcc Ba (space group Im-3m), bcc V (space group Im-3m, ferromagnetic in the lowest state that our search found in HSE06+D3, unlike the real metal; the moments lower it by about 35 meV per atom), trigonal Se (space group P3_121) and O₂ molecules."]}}, {"method": "HSEsol", "program": "our DFT code", "values": {"formation energy": -2.251}, "volume_above_measured_percent": -1.9, "vCPU_hours": 12, "longest_run": "Our DFT code, HSEsol relaxation (48 atoms, 8 k-points, 7 steps): 13 min on 32 vCPUs (AMD EPYC)", "notes_on_the_results": {"notes": ["Its formation energy is from bcc Ba (space group Im-3m), bcc V (space group Im-3m, ferromagnetic in the lowest state that our search found in HSEsol, unlike the real metal), trigonal Se (space group P3_121) and O₂ molecules."]}}, {"method": "PBE0", "program": "our DFT code", "values": {}, "volume_above_measured_percent": 2.9, "vCPU_hours": 3.1, "longest_run": "Our DFT code, PBE0 relaxation (48 atoms, 8 k-points, 9 steps): 3.4 min on 32 vCPUs (AMD EPYC)"}, {"method": "r²SCAN0", "program": "our DFT code", "values": {}, "volume_above_measured_percent": -0.4, "vCPU_hours": 2.5, "longest_run": "Our DFT code, r²SCAN0 relaxation (48 atoms, 8 k-points, 9 steps): 2.2 min on 32 vCPUs (AMD EPYC)"}, {"method": "r²SCANh", "program": "our DFT code", "values": {}, "volume_above_measured_percent": 0.4, "vCPU_hours": 2.8, "longest_run": "Our DFT code, r²SCANh relaxation (48 atoms, 8 k-points, 8 steps): 2.1 min on 32 vCPUs (AMD EPYC)"}]}, "without_a_value": [{"methods": ["AM05 in VASP"], "why": "It ran, and gave no value of this that we count. Its report says: Elemental O couldn't be calculated in AM05, so there is no formation energy."}, {"methods": ["r²SCAN in ABINIT"]}, {"methods": ["r²SCAN-L in VASP"], "why": "Our set-up doesn't run it."}, {"methods": ["OFR2 in VASP"], "why": "Our set-up doesn't run it."}]}